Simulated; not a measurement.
{"formula": "Mg3NF3", "space_group": "Pm-3m", "property": "effective masses", "method": {"name": "r²SCAN without spin–orbit coupling or phonons, as the bare bands' conductivity masses, averaged over each edge's carriers at 300 K", "program": "The DFT code and BoltzTraP2 26.3.1", "known_error": "In our tests against HSE06 with spin–orbit coupling, r²SCAN's mean masses were 8% off for the electrons of 12 semiconductors and 13% off for the holes of nine, which were mostly too light."}, "notes": ["The distance to the next band is the least at one k-point, among the states within 0.1 eV of the edge.", "The remaining notes are on the crystal's structure and ground state.", "The gap in r²SCAN is typically 20 to 30% too narrow, by our tests."], "structure": {"cell": {"a": 4.205}, "sites": [["Mg", "3c", 0, 0.5, 0.5], ["N", "1b", 0.5, 0.5, 0.5], ["F", "3d", 0.5, 0, 0]], "relaxed_in": "r²SCAN", "starting_structure": "a measured one from the Crystallography Open Database"}, "values": {"electron_mass_mₑ": 0.42, "electron_density_of_states_mass_mₑ": 0.41, "effective_density_of_conduction_states_at_300_K_per_cm3": 6.7e+18, "conduction_bottom_at": "Γ", "distance_to_the_next_conduction_band_eV": "over 5", "hole_mass_mₑ": 2.3, "hole_density_of_states_mass_mₑ": 4.2, "effective_density_of_valence_states_at_300_K_per_cm3": 2.1e+20, "valence_top_at": "Γ", "distance_to_the_next_valence_band_eV": 0.0}, "ground_state": {"method": "r²SCAN", "program": "dft", "energy_above_hull_meV_per_atom": 0, "magnetic_order": "none"}, "notes_on_the_results": {"notes": ["Electrons, whose edge lies at Γ: 0.42 mₑ in all directions. Their density-of-states mass, with all bands and valleys, is 0.41 mₑ. At the edge's own wavevector, the next band lies 5.29 eV higher. Among the states within 0.1 eV of the edge, that vertical distance falls to about 5.20 eV.", "Three bands meet at the valence top."]}, "run_times": {"this_property": ["r²SCAN single point with band energies, 6 runs (7 atoms, 128 k-points): from 1 s (bands at 24 k-points) to 12 s (bands at 320 k-points) on 4 vCPUs, summing to 26 s.", "BoltzTraP2, band interpolation and Boltzmann transport (7 atoms, 4 bands, 147 irreducible k-points): 10 s on 4 vCPUs (AMD EPYC).", "Together these used 2.4 vCPU-minutes."]}}